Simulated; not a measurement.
{"fragment": "SiH2Cl2", "formula": "SiH2Cl2", "covered_by": "CH3*, 12 in the cell, or 7.9 a nm²", "face": "TaSi₂(10-12)", "about": "Part of a network of reactions for the thermal atomic layer deposition of TaSi2 on itself. The slab was cut from the crystal at rev-vdW-DF2's lattice (a = 4.800, c = 6.586 Å), and is 7.6 Å thick, with its lowest 52% of atoms held and Si outermost. In rev-vdW-DF2 it had the lowest surface energy of 24 endings of 6 low-index faces that aren't polar, each in its smallest cell, at chemical potentials midway between those of the film's equilibria with its two neighbouring solids. In rev-vdW-DF2's tests of this slab with Cl, CO and an adatom, a finer k-mesh than the energies' moved an energy of adsorption by up to 0.009 eV (0.6%), a wider cell (where the site was the same) by 0.01 eV (0.7%), and more held layers by 0.06 eV (3.8%), where the percentages are of those energies' mean size.", "method": "Plane-wave PAW DFT in our DFT code. rev-vdW-DF2 made the structures and vibrations, from starts that learned potentials proposed, and r²SCAN+rVV10, optB88-vdW and RPBE are single points on those structures. optB88-vdW is close kin to rev-vdW-DF2, so their agreement shows little. RPBE has no dispersion, so it binds large fragments too weakly, to the slab and to each other. A star marks what is adsorbed. Energies are electronic, with no zero-point energy unless they say so. PET-MAD ran with D3 dispersion. The slab is Ta27Si60, with its lowest 45 atoms held, in a cell of 1.53 nm² by 27.5 Å, with a dipole correction. Its k-mesh is 2×2 shifted for structures and 3×3 shifted for energies, which are extrapolated from a Gaussian smearing of 0.2 eV. Each energy had a search for lower electronic states. rev-vdW-DF2's also tested for a magnet, and the other methods have spin only where it found one. In a bond or a structure the slab's atoms are marked (s) and the layer's (l), and z is from the slab's highest atom under the layer alone. Atoms count as bonded within 1.22 times the sum of their covalent radii plus 0.1 Å, and hollows of different stacking aren't told apart. Wavenumbers are with the slab held still, so by the reduced mass the stretch of a bond to one of its atoms is too low, by up to about half where that atom is much the lighter. The layer is held still too, so the stretch of a heavy atom's bond to one of its light atoms can be several times too low. The layer's copies are spectators, and whatever the equation names is added to them. Every structure has that same count, which stay whole on the slab but are arranged anew, and its energy is taken against the layer alone, as its own search arranged it, which needn't be the lowest way. What is added can squeeze the spectators into the rest of a small cell, which can cost more than on a wide face at this coverage. Only a metal atom that is added, bare or in a complex, may bond to spectators, and not if one of its ligands is their like. Any other bond to one counts as another species, and so as another step. Whether such a layer would form, or last at a process's temperature, isn't tested here.", "the_layer_alone_in_rev-vdW-DF2": {"copies_by_their_bonds": {"C to 1 Si": 7, "C to 1 Si and 1 Ta; H to 1 Ta": 3, "C to 1 Ta": 2}, "it_rebuilds_the_face": "It moves atoms of the slab by up to about 1.1 Å."}, "known_errors": ["Against 9 binding energies of H, O and small molecules on Ru, Rh and Ir, derived from measurements, the mean absolute error was 0.33 eV (29% of the mean size) in rev-vdW-DF2, 0.49 (43%) in r²SCAN+rVV10, 0.33 (29%) in optB88-vdW and 0.29 (25%) in RPBE. In rev-vdW-DF2, all of them were too strong. RPBE's error is mostly that of NH₃ and two alkanes, which it binds too weakly or not at all. In rev-vdW-DF2, 7 differences between them of over 0.2 eV (0.61 on average) were 25% off, and 100% had the right sign. So rev-vdW-DF2 missed our pass mark (0.2 eV and 25%, with differences under 50% off and 85% right in sign). Trends between faces are barely tested. No measured case had a halogen, a precursor or a large ligand, or was on Mo or a compound.", "That check is of clean faces. Among spectators only two values were checked, water's binding among O on Ru and CO's barrier to burning among O on Rh (with 0.44 of a layer, against the measured 0.5), and the mean absolute error was 0.18 eV (20% of the mean size) in rev-vdW-DF2, 0.33 (37%) in r²SCAN+rVV10, 0.18 (21%) in optB88-vdW and 0.27 (30%) in RPBE. These are too few for a pass.", "A lower arrangement may exist. A fragment that is no step's reactant has seldom had such a start.", "Of 161 random states and tops on covered faces, a search twice as long from another seed found one lower by over 0.1 eV for 29 (18%), by 1.12 eV at most, and only a higher one for 25. It found one for 1 of the 2 that had none.", "In 14 random cases with no spin in the narrower cells, VASP's r²SCAN+rVV10 gave the saddles' heights over their two ends within 0.008 eV of this program's on average (1.0% of their mean size), and 0.04 eV at worst."], "search": "The learned potential PET-MAD relaxed 112 starts, and then 80 changes to the lowest. The starts brought the free molecule down onto the layer or into a hole in it, or took its poses from the clean face, so a lower form may lie behind a barrier. Some were set aside, as it broke up (37 starts); one of the slab's atoms left its site (4 starts). Another learned potential relaxed the lowest again. DFT relaxed 5 of the proposed structures.", "reaction": "SiH2Cl2(g) → SiH2Cl2*", "its_energy_eV": {"covered": {"rev-vdW-DF2": -0.38, "r²SCAN+rVV10": -0.57, "optB88-vdW": -0.48, "RPBE": 0.37, "range": "0.94 eV, 209% of their mean size (0.19 eV without RPBE)", "signs": "differ, but only by RPBE's"}, "clean": {"rev-vdW-DF2": -0.88, "r²SCAN+rVV10": -0.91, "optB88-vdW": -0.73, "RPBE": 0.03}}, "rise_from_the_clean_face_eV": {"rev-vdW-DF2": 0.5, "r²SCAN+rVV10": 0.34, "optB88-vdW": 0.25, "RPBE": 0.34, "range": "0.25 eV, 70% of their mean size (0.25 eV without RPBE)", "signs": "agree"}, "in_rev-vdW-DF2": {"bonded": "it lies clear of the slab", "bonded_on_the_clean_face": "Si to 1 Si and 2 Ta; H to 1 Ta (×2)", "bonds_to_the_slab_Å": "none, and the nearest contact is 3.27 Å", "own_bonds_Å": {"Cl1–Si2": 2.06, "Si2–H3": 1.48, "Si2–H4": 1.48, "Si2–Cl5": 2.06}, "bader_charge_e": -0.01, "bader_charges_e": {"Cl1": -0.74, "Si2": 2.74, "H3": -0.63, "H4": -0.63, "Cl5": -0.74}, "work_function_eV": {"the_layer_alone": 3.86, "with_it": 3.61}, "wavenumbers_cm-1": "20 22 28 41 50 90 179 495 551 586 697 841 917 2200 2226", "to_the_nearest_spectators_Å": ["H3–H(l) 2.32", "Cl5–H(l) 3.00", "Cl1–H(l) 3.08"], "structure_Å": "Cl1 0.00 0.00 4.62; Si2 -0.44 -1.90 3.97; H3 -0.67 -1.85 2.51; H4 -1.60 -2.41 4.74; Cl5 1.17 -3.15 4.31; H(l) -0.74 -3.64 1.05; H(l) 2.08 -1.65 1.87; H(l) -0.65 0.57 1.66"}, "notes": ["SiH2Cl2* is bound differently on the clean face (Si to 1 Si and 2 Ta; H to 1 Ta (×2)), so the two faces' values are of unlike states."], "doubts": ["Some of these results are doubtful; see the notes after them."], "notes_on_the_results": {"doubts": ["SiH2Cl2*, with the layer, moves an atom of the slab by about 1.68 Å, so it doesn't simply lie on the face as that was cut.", "In rev-vdW-DF2 2 of 5 starts of SiH2Cl2* didn't stay as they were. The lowest of those became SiHCl2* + H*, 0.34 eV above the given state, which may be short-lived.", "On PET-MAD 40 of 112 starts of SiH2Cl2* broke up, so it may split where it reaches the slab, as most of those starts put it in a ready hole in the layer. Its state is only the lowest that stayed whole.", "In rev-vdW-DF2 2 of 4 starts of SiH2Cl2* on the clean face didn't stay as they were. The lowest of those became SiHCl2* + H*, 0.06 eV above the given state, which may be short-lived."]}, "run_times": ["a search for a fragment's layers with the learned potential PET-MAD (167 atoms): 6,184 s on 16 vCPUs (AMD EPYC).", "anneals by molecular dynamics, and relaxations with a learned potential, and not DFT (135 atoms): 141 s on one shared H100.", "relaxations with a learned potential, and not DFT, 2 runs (135 to 140 atoms): 2 to 8 s each on one shared H100.", "rev-vdW-DF2 relaxation of a slab in our DFT code, 10 runs (135 to 140 atoms): 178 to 1,304 s each on 16 vCPUs (AMD EPYC, Intel Xeon).", "rev-vdW-DF2 single point on a slab in our DFT code, with a search for lower electronic states, 6 runs (135 to 140 atoms): 43 to 1,307 s each on 16 vCPUs (AMD EPYC, Intel Xeon).", "a search for a fragment's poses with the learned potential PET-MAD (92 atoms): 640 s on 16 vCPUs (AMD EPYC).", "a search for a fragment's poses among spectators with the learned potential PET-MAD (140 atoms): 2,129 s on 16 vCPUs (AMD EPYC).", "r²SCAN+rVV10 single point on a slab in our DFT code, with a search for lower electronic states, 4 runs (135 to 140 atoms): 220 to 793 s each on 16 vCPUs (AMD EPYC, Intel Xeon).", "optB88-vdW single point on a slab in our DFT code, with a search for lower electronic states, 4 runs (135 to 140 atoms): 122 to 291 s each on 16 vCPUs (AMD EPYC, Intel Xeon).", "RPBE single point on a slab in our DFT code, with a search for lower electronic states, 4 runs (135 to 140 atoms): 61 to 123 s each on 16 vCPUs (AMD EPYC, Intel Xeon).", "rev-vdW-DF2 force constants of an adsorbate by finite differences in our DFT code (140 atoms): 758 s on 16 vCPUs (AMD EPYC).", "rev-vdW-DF2 relaxation with a molecule's height held in our DFT code, with the learned potential PET-MAD choosing the steps, 2 runs (140 atoms): 157 to 666 s each on 16 vCPUs (AMD EPYC, Intel Xeon)."]}